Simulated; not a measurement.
{"formula": "Cu2CdSnTe4", "space_group": "I-42m", "property": "orbital make-up of the electronic states", "method": {"name": "r²SCAN+rVV10, with Löwdin's projections of the states", "program": "our DFT code", "known_error": "In our tests on 61 crystals, our DFT code and VASP agreed within 0.05 eV on a centre and 1 point on a share nine times in ten, but another choice of orbitals often changes a share by 10 to 60% of itself, and typically moves a centre by 0.1 eV, or by 0.3 for an early metal's d and 0.7 for a metal's p."}, "notes": ["Our DFT code projects the states on free atoms' orbitals, made orthogonal by Löwdin's method, and our own script averages over energy, so counts and shares are approximate.", "A shell's centre is the mean energy of the middle 80% of its filled states, over all its element's atoms, and its marks are the means around their 10% and 90% points. Its count includes its share of the bonds, so a formally empty shell has one too.", "In our tests against measurement (in arXiv:1505.05245 and arXiv:2007.11150), r²SCAN put the d states of Zn and Cd 1.6 to 3.2 eV too high.", "Energies are from the valence-band top, and states are counted down to −12 eV, or −17 for Cd 4d, Sn 5s, Sn 5p, Te 5s and Te 5p. A shell may have gaps between its marks, so its centre is a mean and needn't be a level. Weight in a distant band can pull a mark far out, and the centre too.", "The shares of the highest filled and the lowest empty state are means over any states that are degenerate with them. Those within 0.3 eV can differ, since a flatter band nearby can outweigh that state.", "The rest of the states lies in shells that aren't named, such as most elements' outer s, or in no orbital, as between the atoms. Most metals' empty p shells aren't projected on, so their neighbours' counts and shares take in part of that weight.", "These states are calculated without spin–orbit coupling, which would split Sn 5p and Te 5p, and could mix or swap the make-up of the band edges.", "The remaining notes are on the crystal's structure and ground state.", "r²SCAN+rVV10 puts Cu's and Ag's filled d levels too high, so such a compound's gap is typically 0.6 to 1.1 eV too narrow, and can close.", "With spin–orbit coupling a gap in r²SCAN+rVV10 is usually too narrow, so it needn't be nearer the real one than the gap without."], "values": {"filled_shells": {"Cu 3d": {"electrons_per_atom": 9.8, "centre_eV": -2.35, "lower_mark_eV": -3.5, "upper_mark_eV": -1.2}, "Cd 4d": {"electrons_per_atom": 10.0, "centre_eV": -9.09, "lower_mark_eV": -9.2, "upper_mark_eV": -9.0}, "Sn 5s": {"electrons_per_atom": 1.4, "centre_eV": -8.38, "lower_mark_eV": -12.5, "upper_mark_eV": -4.9}, "Sn 5p": {"electrons_per_atom": 2.2, "centre_eV": null, "lower_mark_eV": null, "upper_mark_eV": -1.6}, "Te 5s": {"electrons_per_atom": 1.8, "centre_eV": -11.76, "lower_mark_eV": -12.5, "upper_mark_eV": -7.6}, "Te 5p": {"electrons_per_atom": 4.6, "centre_eV": -3.22, "lower_mark_eV": -5.5, "upper_mark_eV": -0.9}}, "shares_within_0.3_eV_of_the_valence_band_top_percent": {"Te 5p": 63, "Cu 3d": 30, "Sn 5p": 2, "Te 5s": 1, "Cd 4d": 1, "the rest": 3}, "shares_within_0.3_eV_of_the_conduction_band_bottom_percent": {"Te 5p": 52, "Sn 5s": 24, "Te 5s": 6, "Cu 3d": 5, "Sn 5p": 1, "the rest": 13}, "shares_of_the_highest_filled_state_percent": {"Te 5p": 69, "Cu 3d": 28, "Cd 4d": 1, "the rest": 2}, "shares_of_the_lowest_empty_state_percent": {"Te 5p": 34, "Sn 5s": 21, "Te 5s": 18, "Cu 3d": 3, "the rest": 24}}, "structure": {"cell": {"a": 6.218, "c": 12.3}, "sites": [["Cu", "4d", 0, 0.5, 0.25], ["Cd", "2a", 0, 0, 0], ["Sn", "2b", 0, 0, 0.5], ["Te", "8i", 0.2479, 0.2479, 0.358]], "relaxed_in": "r²SCAN+rVV10", "starting_structure": "a calculated one from the Materials Project"}, "ground_state": {"method": "r²SCAN+rVV10", "program": "our DFT code", "energy_above_hull_meV_per_atom": 12, "magnetic_order": "none"}, "notes_on_the_results": {"notes": ["Part of Sn 5p lies far down, among the s bands, which pull its lower mark down to −11.8 eV, and can pull its centre too, which comes out at −4.74 eV, so neither is given as a value."]}, "run_times": {"this_property": ["Our DFT code, r²SCAN+rVV10 single point with density of states (8 atoms, 6×6×6 k-mesh, 10×10×10 k-mesh for the density of states): 29 s on 16 vCPUs (AMD EPYC)."]}}